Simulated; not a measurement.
{"series": "XPS shifts: single H atoms in oxygen vacancies in amorphous Ga–Zn oxide (Ga:Zn = 5:1)", "what_changes": "the site", "about": "These values are gathered from the members' own records, and the series may have further members that aren't given here. A pair of members is compared in the methods that have both. The methods disagree on it if two put it in opposite orders, each by more than any stated margin, and it's otherwise too close to tell if one is within that margin. Signs are counted likewise. A percentage is null where the mean size is within the margin. Agreement between methods doesn't show that they're right.", "quantities": [{"quantity": "the change from the perfect film in the mean initial-state shift of the O within 4 Å of the defect at charge −1 (with two electrons trapped on metals), in eV", "methods_and_checks": ["Plane-wave PAW DFT in VASP 6.6.1, with the potentials In_d, Ga_d_GW, Zn, O and H, at 450 eV, in a periodic amorphous cell of about 72 metal atoms, made self-consistent at the one k-point (¼, ¼, ¼). Each run begins with a rough one in PBEsol, which in a charged cell gives a BRMIX warning, as it starts from neutral atoms. Every run is a single point at a structure that r²SCAN relaxed in our DFT code, in a cell that a learned potential had quenched. A defect's structure is a minimum from a search about one site. It needn't be the lowest there, nor its charge the stable one. The cell has one defect for about 100 O, and a uniform background cancels any charge. Its O are matched to the perfect film's by the least movement, which also names any vacant site, and a distance from the defect is from the nearest of that site and its H. r²SCAN and LAK are meta-GGAs, and HSE06 is a screened hybrid. A shift is a core electron's binding energy, as XPS sees it, less its element's mean in the perfect cell. An initial-state shift has no hole, and is that of the depth of r²SCAN's 1s level, for the metals too. A shift with the hole comes from the cost in total energy of taking an electron from one atom's O 1s, In 3d, Ga 2p or Zn 2p shell and out of the cell, while the valence electrons relax, without spin, and the atoms and the other core electrons are held. That cost less the 1s level's depth is set against its mean over eight O, or two atoms of that metal, drawn at random from the perfect cell, and the difference is added to the initial-state shift. A defect's cell is aligned with the perfect one on the levels of the half of the atoms that lie furthest from the defect. The atoms described are any hydroxyl's O, the nearest metal to any H on metal and, where electrons are trapped, the nearby metal or pair of metals whose spheres gain most s electrons in r²SCAN. Beside an H, those must also match the metals that hold the electrons in our DFT code. If that leaves no O or no metal, the most changed one is added, which is that within 4 Å whose 1s level the defect moves most, up or down. In, Ga and Zn count as bonded to O within 2.65, 2.35 and 2.5 Å, and to H within 2.45, 2.2 and 2.25, and H to O within 1.3. An initial-state shift can have the wrong sign beside a defect: in our first 450 or so defects, r²SCAN's hole added 0.4 to 1.0 eV at a hydroxyl, and took 0.3 to 1.0 eV from a metal with trapped electrons, 0.2 ± 0.1 from a hydride's metal and 0.1 ± 0.2 from an O beside a vacancy. Beside a charged defect that was alone, with no free carriers, the shifts would be roughly 0.2 eV higher for each positive charge and lower for each negative one, which can be 100% of them, and that isn't added. The few drawn atoms leave the zero of the shifts with a hole unsure by about 0.04 eV, or 8% of a shift of 0.5 eV. In five defects' cells, a cutoff of 600 eV or four k-points moved r²SCAN's shifts by at most 0.01 eV, or 2% of their mean size. Between gases, such shifts were within about 5% of those of PySCF with all electrons, though each metal had only two or three gases. No larger cell was tried, and no second code has repeated a film. Against hydroxyls' measured O 1s shifts in eight crystalline hydroxides and oxyhydroxides, r²SCAN's were 14% (0.16 eV) off on average, mostly too small, which passes our bar of 25%. LAK's and HSE06's were 12% off. In amorphous InGaZnO₄, ZnGa₂O₄ and ZnAl₂O₄, seven separations of O 1s from a metal's line, less the same in that metal's own oxide, were 92% (0.23 eV) off in r²SCAN, which misses that bar, though the sources themselves scatter by 0.1 to 0.3 eV. The shifts of metal–metal bonds in GaSe and InSe had the right sign and were 33% too small, but are too few for a test. No shift at a vacancy or a hydride was checked."], "members": [{"member": "cell 1, site 136", "note": "Its form is of a sort that in HSE06 is almost never as stable as charge +1, except in Ga-rich films with no In.", "r²SCAN": -0.09}, {"member": "cell 1, site 151", "note": "Its form lies over another that a wider search found at its site. Its form is of a sort that in HSE06 is almost never as stable as charge +1, except in Ga-rich films with no In.", "r²SCAN": -0.13}, {"member": "cell 1, site 151, from a later search", "note": "Its form lies over another that a wider search found at its site. Its form is of a sort that in HSE06 is almost never as stable as charge +1, except in Ga-rich films with no In.", "r²SCAN": -0.19}, {"member": "cell 1, site 154", "note": "Its form lies over another that a wider search found at its site. Its form is of a sort that in HSE06 is almost never as stable as charge +1, except in Ga-rich films with no In.", "r²SCAN": -0.2}, {"member": "cell 1, site 154, from a later search", "note": "Its form is of a sort that in HSE06 is almost never as stable as charge +1, except in Ga-rich films with no In.", "r²SCAN": -0.14}, {"member": "cell 2, site 108", "note": "Its form is of a sort that in HSE06 is almost never as stable as charge +1, except in Ga-rich films with no In.", "r²SCAN": -0.21}, {"member": "cell 2, site 115", "note": "Its form lies over another that a wider search found at its site. Its form is of a sort that in HSE06 is almost never as stable as charge +1, except in Ga-rich films with no In."}, {"member": "cell 2, site 115, from a later search", "note": "Its form lies over another that a wider search found at its site. Its form is of a sort that in HSE06 is almost never as stable as charge +1, except in Ga-rich films with no In.", "r²SCAN": -0.27}, {"member": "cell 2, site 161", "note": "Its form is of a sort that in HSE06 is almost never as stable as charge +1, except in Ga-rich films with no In.", "r²SCAN": -0.16}, {"member": "cell 3, site 145", "note": "Its form is of a sort that in HSE06 is almost never as stable as charge +1, except in Ga-rich films with no In."}, {"member": "cell 3, site 162", "note": "Its form leaves a lasting rearrangement of the film. Its form is of a sort that in HSE06 is almost never as stable as charge +1, except in Ga-rich films with no In.", "r²SCAN": -0.21}, {"member": "cell 3, site 92", "note": "Its form is of a sort that in HSE06 is almost never as stable as charge +1, except in Ga-rich films with no In.", "r²SCAN": -0.13}, {"member": "cell 4, site 130", "note": "Its form is of a sort that in HSE06 is almost never as stable as charge +1, except in Ga-rich films with no In.", "r²SCAN": -0.08}, {"member": "cell 4, site 165", "note": "Its form is of a sort that in HSE06 is almost never as stable as charge +1, except in Ga-rich films with no In.", "r²SCAN": -0.05}, {"member": "cell 4, site 169", "note": "Its form is of a sort that in HSE06 is almost never as stable as charge +1, except in Ga-rich films with no In.", "r²SCAN": 0.02}, {"member": "cell 5, site 133", "note": "Its form lies over another that a wider search found at its site. Its form is of a sort that in HSE06 is almost never as stable as charge +1, except in Ga-rich films with no In.", "r²SCAN": -0.07}, {"member": "cell 5, site 72", "note": "Its form is of a sort that in HSE06 is almost never as stable as charge +1, except in Ga-rich films with no In."}, {"member": "cell 5, site 85", "note": "Its form is of a sort that in HSE06 is almost never as stable as charge +1, except in Ga-rich films with no In.", "r²SCAN": -0.13}, {"member": "cell 6, site 113", "note": "Its form is of a sort that in HSE06 is almost never as stable as charge +1, except in Ga-rich films with no In.", "r²SCAN": -0.18}, {"member": "cell 6, site 141", "note": "Its form lies over another that a wider search found at its site. Its form is of a sort that in HSE06 is almost never as stable as charge +1, except in Ga-rich films with no In.", "r²SCAN": -0.19}, {"member": "cell 6, site 142", "note": "Its form leaves a lasting rearrangement of the film. Its form lies over another that a wider search found at its site. Its form is of a sort that in HSE06 is almost never as stable as charge +1, except in Ga-rich films with no In.", "r²SCAN": -0.12}, {"member": "cell 7, site 167", "note": "Its form is of a sort that in HSE06 is almost never as stable as charge +1, except in Ga-rich films with no In.", "r²SCAN": -0.15}, {"member": "cell 7, site 72", "note": "Its form is of a sort that in HSE06 is almost never as stable as charge +1, except in Ga-rich films with no In.", "r²SCAN": -0.12}, {"member": "cell 7, site 93", "note": "Its form lies over another that a wider search found at its site. Its form is of a sort that in HSE06 is almost never as stable as charge +1, except in Ga-rich films with no In.", "r²SCAN": -0.21}, {"member": "cell 8, site 132", "note": "Its form is of a sort that in HSE06 is almost never as stable as charge +1, except in Ga-rich films with no In.", "r²SCAN": -0.13}, {"member": "cell 8, site 133", "note": "Its form is of a sort that in HSE06 is almost never as stable as charge +1, except in Ga-rich films with no In.", "r²SCAN": -0.07}, {"member": "cell 8, site 161", "note": "Its form is of a sort that in HSE06 is almost never as stable as charge +1, except in Ga-rich films with no In.", "r²SCAN": -0.04}]}, {"quantity": "the change from the perfect film in the number of the cell's O with an initial-state shift of over +0.8 eV at charge −1 (with two electrons trapped on metals)", "methods_and_checks": ["Plane-wave PAW DFT in VASP 6.6.1, with the potentials In_d, Ga_d_GW, Zn, O and H, at 450 eV, in a periodic amorphous cell of about 72 metal atoms, made self-consistent at the one k-point (¼, ¼, ¼). Each run begins with a rough one in PBEsol, which in a charged cell gives a BRMIX warning, as it starts from neutral atoms. Every run is a single point at a structure that r²SCAN relaxed in our DFT code, in a cell that a learned potential had quenched. A defect's structure is a minimum from a search about one site. It needn't be the lowest there, nor its charge the stable one. The cell has one defect for about 100 O, and a uniform background cancels any charge. Its O are matched to the perfect film's by the least movement, which also names any vacant site, and a distance from the defect is from the nearest of that site and its H. r²SCAN and LAK are meta-GGAs, and HSE06 is a screened hybrid. A shift is a core electron's binding energy, as XPS sees it, less its element's mean in the perfect cell. An initial-state shift has no hole, and is that of the depth of r²SCAN's 1s level, for the metals too. A shift with the hole comes from the cost in total energy of taking an electron from one atom's O 1s, In 3d, Ga 2p or Zn 2p shell and out of the cell, while the valence electrons relax, without spin, and the atoms and the other core electrons are held. That cost less the 1s level's depth is set against its mean over eight O, or two atoms of that metal, drawn at random from the perfect cell, and the difference is added to the initial-state shift. A defect's cell is aligned with the perfect one on the levels of the half of the atoms that lie furthest from the defect. The atoms described are any hydroxyl's O, the nearest metal to any H on metal and, where electrons are trapped, the nearby metal or pair of metals whose spheres gain most s electrons in r²SCAN. Beside an H, those must also match the metals that hold the electrons in our DFT code. If that leaves no O or no metal, the most changed one is added, which is that within 4 Å whose 1s level the defect moves most, up or down. In, Ga and Zn count as bonded to O within 2.65, 2.35 and 2.5 Å, and to H within 2.45, 2.2 and 2.25, and H to O within 1.3. An initial-state shift can have the wrong sign beside a defect: in our first 450 or so defects, r²SCAN's hole added 0.4 to 1.0 eV at a hydroxyl, and took 0.3 to 1.0 eV from a metal with trapped electrons, 0.2 ± 0.1 from a hydride's metal and 0.1 ± 0.2 from an O beside a vacancy. Beside a charged defect that was alone, with no free carriers, the shifts would be roughly 0.2 eV higher for each positive charge and lower for each negative one, which can be 100% of them, and that isn't added. The few drawn atoms leave the zero of the shifts with a hole unsure by about 0.04 eV, or 8% of a shift of 0.5 eV. In five defects' cells, a cutoff of 600 eV or four k-points moved r²SCAN's shifts by at most 0.01 eV, or 2% of their mean size. Between gases, such shifts were within about 5% of those of PySCF with all electrons, though each metal had only two or three gases. No larger cell was tried, and no second code has repeated a film. Against hydroxyls' measured O 1s shifts in eight crystalline hydroxides and oxyhydroxides, r²SCAN's were 14% (0.16 eV) off on average, mostly too small, which passes our bar of 25%. LAK's and HSE06's were 12% off. In amorphous InGaZnO₄, ZnGa₂O₄ and ZnAl₂O₄, seven separations of O 1s from a metal's line, less the same in that metal's own oxide, were 92% (0.23 eV) off in r²SCAN, which misses that bar, though the sources themselves scatter by 0.1 to 0.3 eV. The shifts of metal–metal bonds in GaSe and InSe had the right sign and were 33% too small, but are too few for a test. No shift at a vacancy or a hydride was checked."], "members": [{"member": "cell 1, site 136", "note": "Its form is of a sort that in HSE06 is almost never as stable as charge +1, except in Ga-rich films with no In.", "r²SCAN": -1.0}, {"member": "cell 1, site 151", "note": "Its form lies over another that a wider search found at its site. Its form is of a sort that in HSE06 is almost never as stable as charge +1, except in Ga-rich films with no In.", "r²SCAN": -1.0}, {"member": "cell 1, site 151, from a later search", "note": "Its form lies over another that a wider search found at its site. Its form is of a sort that in HSE06 is almost never as stable as charge +1, except in Ga-rich films with no In.", "r²SCAN": -1.0}, {"member": "cell 1, site 154", "note": "Its form lies over another that a wider search found at its site. Its form is of a sort that in HSE06 is almost never as stable as charge +1, except in Ga-rich films with no In.", "r²SCAN": -2.0}, {"member": "cell 1, site 154, from a later search", "note": "Its form is of a sort that in HSE06 is almost never as stable as charge +1, except in Ga-rich films with no In.", "r²SCAN": -1.0}, {"member": "cell 2, site 108", "note": "Its form is of a sort that in HSE06 is almost never as stable as charge +1, except in Ga-rich films with no In.", "r²SCAN": 0.0}, {"member": "cell 2, site 115", "note": "Its form lies over another that a wider search found at its site. Its form is of a sort that in HSE06 is almost never as stable as charge +1, except in Ga-rich films with no In.", "r²SCAN": 0.0}, {"member": "cell 2, site 115, from a later search", "note": "Its form lies over another that a wider search found at its site. Its form is of a sort that in HSE06 is almost never as stable as charge +1, except in Ga-rich films with no In.", "r²SCAN": 0.0}, {"member": "cell 2, site 161", "note": "Its form is of a sort that in HSE06 is almost never as stable as charge +1, except in Ga-rich films with no In.", "r²SCAN": -1.0}, {"member": "cell 3, site 145", "note": "Its form is of a sort that in HSE06 is almost never as stable as charge +1, except in Ga-rich films with no In.", "r²SCAN": 0.0}, {"member": "cell 3, site 162", "note": "Its form leaves a lasting rearrangement of the film. Its form is of a sort that in HSE06 is almost never as stable as charge +1, except in Ga-rich films with no In.", "r²SCAN": 3.0}, {"member": "cell 3, site 92", "note": "Its form is of a sort that in HSE06 is almost never as stable as charge +1, except in Ga-rich films with no In.", "r²SCAN": 0.0}, {"member": "cell 4, site 130", "note": "Its form is of a sort that in HSE06 is almost never as stable as charge +1, except in Ga-rich films with no In.", "r²SCAN": 0.0}, {"member": "cell 4, site 165", "note": "Its form is of a sort that in HSE06 is almost never as stable as charge +1, except in Ga-rich films with no In.", "r²SCAN": -1.0}, {"member": "cell 4, site 169", "note": "Its form is of a sort that in HSE06 is almost never as stable as charge +1, except in Ga-rich films with no In.", "r²SCAN": -1.0}, {"member": "cell 5, site 133", "note": "Its form lies over another that a wider search found at its site. Its form is of a sort that in HSE06 is almost never as stable as charge +1, except in Ga-rich films with no In.", "r²SCAN": 2.0}, {"member": "cell 5, site 72", "note": "Its form is of a sort that in HSE06 is almost never as stable as charge +1, except in Ga-rich films with no In.", "r²SCAN": 1.0}, {"member": "cell 5, site 85", "note": "Its form is of a sort that in HSE06 is almost never as stable as charge +1, except in Ga-rich films with no In.", "r²SCAN": 1.0}, {"member": "cell 6, site 113", "note": "Its form is of a sort that in HSE06 is almost never as stable as charge +1, except in Ga-rich films with no In.", "r²SCAN": 0.0}, {"member": "cell 6, site 141", "note": "Its form lies over another that a wider search found at its site. Its form is of a sort that in HSE06 is almost never as stable as charge +1, except in Ga-rich films with no In.", "r²SCAN": 1.0}, {"member": "cell 6, site 142", "note": "Its form leaves a lasting rearrangement of the film. Its form lies over another that a wider search found at its site. Its form is of a sort that in HSE06 is almost never as stable as charge +1, except in Ga-rich films with no In.", "r²SCAN": -2.0}, {"member": "cell 7, site 167", "note": "Its form is of a sort that in HSE06 is almost never as stable as charge +1, except in Ga-rich films with no In.", "r²SCAN": -1.0}, {"member": "cell 7, site 72", "note": "Its form is of a sort that in HSE06 is almost never as stable as charge +1, except in Ga-rich films with no In.", "r²SCAN": -1.0}, {"member": "cell 7, site 93", "note": "Its form lies over another that a wider search found at its site. Its form is of a sort that in HSE06 is almost never as stable as charge +1, except in Ga-rich films with no In.", "r²SCAN": -3.0}, {"member": "cell 8, site 132", "note": "Its form is of a sort that in HSE06 is almost never as stable as charge +1, except in Ga-rich films with no In.", "r²SCAN": -1.0}, {"member": "cell 8, site 133", "note": "Its form is of a sort that in HSE06 is almost never as stable as charge +1, except in Ga-rich films with no In.", "r²SCAN": 0.0}, {"member": "cell 8, site 161", "note": "Its form is of a sort that in HSE06 is almost never as stable as charge +1, except in Ga-rich films with no In.", "r²SCAN": -2.0}]}, {"quantity": "the change from the perfect film in the mean initial-state shift of the O within 4 Å of the defect at charge +1, in eV", "methods_and_checks": ["Plane-wave PAW DFT in VASP 6.6.1, with the potentials In_d, Ga_d_GW, Zn, O and H, at 450 eV, in a periodic amorphous cell of about 72 metal atoms, made self-consistent at the one k-point (¼, ¼, ¼). Each run begins with a rough one in PBEsol, which in a charged cell gives a BRMIX warning, as it starts from neutral atoms. Every run is a single point at a structure that r²SCAN relaxed in our DFT code, in a cell that a learned potential had quenched. A defect's structure is a minimum from a search about one site. It needn't be the lowest there, nor its charge the stable one. The cell has one defect for about 100 O, and a uniform background cancels any charge. Its O are matched to the perfect film's by the least movement, which also names any vacant site, and a distance from the defect is from the nearest of that site and its H. r²SCAN and LAK are meta-GGAs, and HSE06 is a screened hybrid. A shift is a core electron's binding energy, as XPS sees it, less its element's mean in the perfect cell. An initial-state shift has no hole, and is that of the depth of r²SCAN's 1s level, for the metals too. A shift with the hole comes from the cost in total energy of taking an electron from one atom's O 1s, In 3d, Ga 2p or Zn 2p shell and out of the cell, while the valence electrons relax, without spin, and the atoms and the other core electrons are held. That cost less the 1s level's depth is set against its mean over eight O, or two atoms of that metal, drawn at random from the perfect cell, and the difference is added to the initial-state shift. A defect's cell is aligned with the perfect one on the levels of the half of the atoms that lie furthest from the defect. The atoms described are any hydroxyl's O, the nearest metal to any H on metal and, where electrons are trapped, the nearby metal or pair of metals whose spheres gain most s electrons in r²SCAN. Beside an H, those must also match the metals that hold the electrons in our DFT code. If that leaves no O or no metal, the most changed one is added, which is that within 4 Å whose 1s level the defect moves most, up or down. In, Ga and Zn count as bonded to O within 2.65, 2.35 and 2.5 Å, and to H within 2.45, 2.2 and 2.25, and H to O within 1.3. An initial-state shift can have the wrong sign beside a defect: in our first 450 or so defects, r²SCAN's hole added 0.4 to 1.0 eV at a hydroxyl, and took 0.3 to 1.0 eV from a metal with trapped electrons, 0.2 ± 0.1 from a hydride's metal and 0.1 ± 0.2 from an O beside a vacancy. Beside a charged defect that was alone, with no free carriers, the shifts would be roughly 0.2 eV higher for each positive charge and lower for each negative one, which can be 100% of them, and that isn't added. The few drawn atoms leave the zero of the shifts with a hole unsure by about 0.04 eV, or 8% of a shift of 0.5 eV. In five defects' cells, a cutoff of 600 eV or four k-points moved r²SCAN's shifts by at most 0.01 eV, or 2% of their mean size. Between gases, such shifts were within about 5% of those of PySCF with all electrons, though each metal had only two or three gases. No larger cell was tried, and no second code has repeated a film. Against hydroxyls' measured O 1s shifts in eight crystalline hydroxides and oxyhydroxides, r²SCAN's were 14% (0.16 eV) off on average, mostly too small, which passes our bar of 25%. LAK's and HSE06's were 12% off. In amorphous InGaZnO₄, ZnGa₂O₄ and ZnAl₂O₄, seven separations of O 1s from a metal's line, less the same in that metal's own oxide, were 92% (0.23 eV) off in r²SCAN, which misses that bar, though the sources themselves scatter by 0.1 to 0.3 eV. The shifts of metal–metal bonds in GaSe and InSe had the right sign and were 33% too small, but are too few for a test. No shift at a vacancy or a hydride was checked."], "members": [{"member": "cell 1, site 136", "note": "Its form leaves a lasting rearrangement of the film.", "r²SCAN": 0.1}, {"member": "cell 1, site 151", "r²SCAN": 0.21}, {"member": "cell 1, site 154", "r²SCAN": -0.01}, {"member": "cell 2, site 108", "r²SCAN": 0.15}, {"member": "cell 2, site 115", "r²SCAN": -0.04}, {"member": "cell 2, site 161", "r²SCAN": 0.18}, {"member": "cell 3, site 145", "note": "Its form leaves a lasting rearrangement of the film.", "r²SCAN": -0.08}, {"member": "cell 3, site 162", "r²SCAN": 0.09}, {"member": "cell 3, site 92", "r²SCAN": 0.15}, {"member": "cell 4, site 130", "r²SCAN": 0.16}, {"member": "cell 4, site 165", "note": "Its form leaves a lasting rearrangement of the film.", "r²SCAN": 0.1}, {"member": "cell 4, site 169", "r²SCAN": -0.05}, {"member": "cell 5, site 133", "r²SCAN": 0.07}, {"member": "cell 5, site 72", "note": "Its form leaves a lasting rearrangement of the film.", "r²SCAN": 0.01}, {"member": "cell 5, site 85"}, {"member": "cell 6, site 113", "note": "Its form leaves a lasting rearrangement of the film.", "r²SCAN": 0.16}, {"member": "cell 6, site 141", "r²SCAN": 0.14}, {"member": "cell 6, site 142", "note": "Its form leaves a lasting rearrangement of the film.", "r²SCAN": 0.15}, {"member": "cell 7, site 167", "r²SCAN": 0.14}, {"member": "cell 7, site 72", "r²SCAN": 0.1}, {"member": "cell 7, site 93", "note": "Its form leaves a lasting rearrangement of the film."}, {"member": "cell 8, site 132", "r²SCAN": 0.09}, {"member": "cell 8, site 133", "r²SCAN": 0.18}, {"member": "cell 8, site 161"}]}, {"quantity": "the change from the perfect film in the number of the cell's O with an initial-state shift of over +0.8 eV at charge +1", "methods_and_checks": ["Plane-wave PAW DFT in VASP 6.6.1, with the potentials In_d, Ga_d_GW, Zn, O and H, at 450 eV, in a periodic amorphous cell of about 72 metal atoms, made self-consistent at the one k-point (¼, ¼, ¼). Each run begins with a rough one in PBEsol, which in a charged cell gives a BRMIX warning, as it starts from neutral atoms. Every run is a single point at a structure that r²SCAN relaxed in our DFT code, in a cell that a learned potential had quenched. A defect's structure is a minimum from a search about one site. It needn't be the lowest there, nor its charge the stable one. The cell has one defect for about 100 O, and a uniform background cancels any charge. Its O are matched to the perfect film's by the least movement, which also names any vacant site, and a distance from the defect is from the nearest of that site and its H. r²SCAN and LAK are meta-GGAs, and HSE06 is a screened hybrid. A shift is a core electron's binding energy, as XPS sees it, less its element's mean in the perfect cell. An initial-state shift has no hole, and is that of the depth of r²SCAN's 1s level, for the metals too. A shift with the hole comes from the cost in total energy of taking an electron from one atom's O 1s, In 3d, Ga 2p or Zn 2p shell and out of the cell, while the valence electrons relax, without spin, and the atoms and the other core electrons are held. That cost less the 1s level's depth is set against its mean over eight O, or two atoms of that metal, drawn at random from the perfect cell, and the difference is added to the initial-state shift. A defect's cell is aligned with the perfect one on the levels of the half of the atoms that lie furthest from the defect. The atoms described are any hydroxyl's O, the nearest metal to any H on metal and, where electrons are trapped, the nearby metal or pair of metals whose spheres gain most s electrons in r²SCAN. Beside an H, those must also match the metals that hold the electrons in our DFT code. If that leaves no O or no metal, the most changed one is added, which is that within 4 Å whose 1s level the defect moves most, up or down. In, Ga and Zn count as bonded to O within 2.65, 2.35 and 2.5 Å, and to H within 2.45, 2.2 and 2.25, and H to O within 1.3. An initial-state shift can have the wrong sign beside a defect: in our first 450 or so defects, r²SCAN's hole added 0.4 to 1.0 eV at a hydroxyl, and took 0.3 to 1.0 eV from a metal with trapped electrons, 0.2 ± 0.1 from a hydride's metal and 0.1 ± 0.2 from an O beside a vacancy. Beside a charged defect that was alone, with no free carriers, the shifts would be roughly 0.2 eV higher for each positive charge and lower for each negative one, which can be 100% of them, and that isn't added. The few drawn atoms leave the zero of the shifts with a hole unsure by about 0.04 eV, or 8% of a shift of 0.5 eV. In five defects' cells, a cutoff of 600 eV or four k-points moved r²SCAN's shifts by at most 0.01 eV, or 2% of their mean size. Between gases, such shifts were within about 5% of those of PySCF with all electrons, though each metal had only two or three gases. No larger cell was tried, and no second code has repeated a film. Against hydroxyls' measured O 1s shifts in eight crystalline hydroxides and oxyhydroxides, r²SCAN's were 14% (0.16 eV) off on average, mostly too small, which passes our bar of 25%. LAK's and HSE06's were 12% off. In amorphous InGaZnO₄, ZnGa₂O₄ and ZnAl₂O₄, seven separations of O 1s from a metal's line, less the same in that metal's own oxide, were 92% (0.23 eV) off in r²SCAN, which misses that bar, though the sources themselves scatter by 0.1 to 0.3 eV. The shifts of metal–metal bonds in GaSe and InSe had the right sign and were 33% too small, but are too few for a test. No shift at a vacancy or a hydride was checked."], "members": [{"member": "cell 1, site 136", "note": "Its form leaves a lasting rearrangement of the film.", "r²SCAN": 0.0}, {"member": "cell 1, site 151", "r²SCAN": 2.0}, {"member": "cell 1, site 154", "r²SCAN": -1.0}, {"member": "cell 2, site 108", "r²SCAN": 2.0}, {"member": "cell 2, site 115", "r²SCAN": 1.0}, {"member": "cell 2, site 161", "r²SCAN": 0.0}, {"member": "cell 3, site 145", "note": "Its form leaves a lasting rearrangement of the film.", "r²SCAN": 0.0}, {"member": "cell 3, site 162", "r²SCAN": 0.0}, {"member": "cell 3, site 92", "r²SCAN": 3.0}, {"member": "cell 4, site 130", "r²SCAN": -1.0}, {"member": "cell 4, site 165", "note": "Its form leaves a lasting rearrangement of the film.", "r²SCAN": 3.0}, {"member": "cell 4, site 169", "r²SCAN": 0.0}, {"member": "cell 5, site 133", "r²SCAN": 1.0}, {"member": "cell 5, site 72", "note": "Its form leaves a lasting rearrangement of the film.", "r²SCAN": 0.0}, {"member": "cell 5, site 85", "r²SCAN": 1.0}, {"member": "cell 6, site 113", "note": "Its form leaves a lasting rearrangement of the film.", "r²SCAN": 0.0}, {"member": "cell 6, site 141", "r²SCAN": 3.0}, {"member": "cell 6, site 142", "note": "Its form leaves a lasting rearrangement of the film.", "r²SCAN": -1.0}, {"member": "cell 7, site 167", "r²SCAN": 1.0}, {"member": "cell 7, site 72", "r²SCAN": 1.0}, {"member": "cell 7, site 93", "note": "Its form leaves a lasting rearrangement of the film.", "r²SCAN": 2.0}, {"member": "cell 8, site 132", "r²SCAN": 1.0}, {"member": "cell 8, site 133", "r²SCAN": 1.0}, {"member": "cell 8, site 161", "r²SCAN": 1.0}]}, {"quantity": "the Ga 2p shift of the nearest metal to an H on metal at charge −1 (with two electrons trapped on metals), with the hole, in eV", "methods_and_checks": ["Plane-wave PAW DFT in VASP 6.6.1, with the potentials In_d, Ga_d_GW, Zn, O and H, at 450 eV, in a periodic amorphous cell of about 72 metal atoms, made self-consistent at the one k-point (¼, ¼, ¼). Each run begins with a rough one in PBEsol, which in a charged cell gives a BRMIX warning, as it starts from neutral atoms. Every run is a single point at a structure that r²SCAN relaxed in our DFT code, in a cell that a learned potential had quenched. A defect's structure is a minimum from a search about one site. It needn't be the lowest there, nor its charge the stable one. The cell has one defect for about 100 O, and a uniform background cancels any charge. Its O are matched to the perfect film's by the least movement, which also names any vacant site, and a distance from the defect is from the nearest of that site and its H. r²SCAN and LAK are meta-GGAs, and HSE06 is a screened hybrid. A shift is a core electron's binding energy, as XPS sees it, less its element's mean in the perfect cell. An initial-state shift has no hole, and is that of the depth of r²SCAN's 1s level, for the metals too. A shift with the hole comes from the cost in total energy of taking an electron from one atom's O 1s, In 3d, Ga 2p or Zn 2p shell and out of the cell, while the valence electrons relax, without spin, and the atoms and the other core electrons are held. That cost less the 1s level's depth is set against its mean over eight O, or two atoms of that metal, drawn at random from the perfect cell, and the difference is added to the initial-state shift. A defect's cell is aligned with the perfect one on the levels of the half of the atoms that lie furthest from the defect. The atoms described are any hydroxyl's O, the nearest metal to any H on metal and, where electrons are trapped, the nearby metal or pair of metals whose spheres gain most s electrons in r²SCAN. Beside an H, those must also match the metals that hold the electrons in our DFT code. If that leaves no O or no metal, the most changed one is added, which is that within 4 Å whose 1s level the defect moves most, up or down. In, Ga and Zn count as bonded to O within 2.65, 2.35 and 2.5 Å, and to H within 2.45, 2.2 and 2.25, and H to O within 1.3. An initial-state shift can have the wrong sign beside a defect: in our first 450 or so defects, r²SCAN's hole added 0.4 to 1.0 eV at a hydroxyl, and took 0.3 to 1.0 eV from a metal with trapped electrons, 0.2 ± 0.1 from a hydride's metal and 0.1 ± 0.2 from an O beside a vacancy. Beside a charged defect that was alone, with no free carriers, the shifts would be roughly 0.2 eV higher for each positive charge and lower for each negative one, which can be 100% of them, and that isn't added. The few drawn atoms leave the zero of the shifts with a hole unsure by about 0.04 eV, or 8% of a shift of 0.5 eV. In five defects' cells, a cutoff of 600 eV or four k-points moved r²SCAN's shifts by at most 0.01 eV, or 2% of their mean size. Between gases, such shifts were within about 5% of those of PySCF with all electrons, though each metal had only two or three gases. No larger cell was tried, and no second code has repeated a film. Against hydroxyls' measured O 1s shifts in eight crystalline hydroxides and oxyhydroxides, r²SCAN's were 14% (0.16 eV) off on average, mostly too small, which passes our bar of 25%. LAK's and HSE06's were 12% off. In amorphous InGaZnO₄, ZnGa₂O₄ and ZnAl₂O₄, seven separations of O 1s from a metal's line, less the same in that metal's own oxide, were 92% (0.23 eV) off in r²SCAN, which misses that bar, though the sources themselves scatter by 0.1 to 0.3 eV. The shifts of metal–metal bonds in GaSe and InSe had the right sign and were 33% too small, but are too few for a test. No shift at a vacancy or a hydride was checked."], "members": [{"member": "cell 1, site 136, Ga 20 (3 O and 1 H)", "note": "Its form is of a sort that in HSE06 is almost never as stable as charge +1, except in Ga-rich films with no In.", "r²SCAN": -0.64, "LAK": -0.65, "HSE06": -0.69}, {"member": "cell 1, site 151, Ga 48 (3 O and 1 H)", "note": "Its form lies over another that a wider search found at its site. Its form is of a sort that in HSE06 is almost never as stable as charge +1, except in Ga-rich films with no In.", "LAK": -0.36, "HSE06": -0.34}, {"member": "cell 1, site 151, from a later search, Ga 29 (4 O and 1 H)", "note": "Its form lies over another that a wider search found at its site. Its form is of a sort that in HSE06 is almost never as stable as charge +1, except in Ga-rich films with no In.", "r²SCAN": -0.34, "LAK": -0.34, "HSE06": -0.37}, {"note": "Its form is of a sort that in HSE06 is almost never as stable as charge +1, except in Ga-rich films with no In.", "r²SCAN": -0.34, "LAK": -0.31, "HSE06": -0.37}, {"member": "cell 2, site 115, from a later search, Ga 21 (4 O and 1 H)", "note": "Its form lies over another that a wider search found at its site. Its form is of a sort that in HSE06 is almost never as stable as charge +1, except in Ga-rich films with no In.", "r²SCAN": -0.21, "LAK": -0.18}, {"note": "Its form is of a sort that in HSE06 is almost never as stable as charge +1, except in Ga-rich films with no In.", "r²SCAN": -0.79, "LAK": -0.77, "HSE06": -0.82}, {"member": "cell 3, site 162, Ga 16 (4 O and 1 H)", "note": "Its form leaves a lasting rearrangement of the film. Its form is of a sort that in HSE06 is almost never as stable as charge +1, except in Ga-rich films with no In.", "r²SCAN": -0.18, "LAK": -0.16, "HSE06": -0.2}, {"member": "cell 3, site 92, Ga 48 (3 O and 1 H)", "note": "Its form is of a sort that in HSE06 is almost never as stable as charge +1, except in Ga-rich films with no In.", "r²SCAN": -0.46, "LAK": -0.49, "HSE06": -0.5}, {"member": "cell 4, site 130, Ga 44 (3 O and 1 H)", "note": "Its form is of a sort that in HSE06 is almost never as stable as charge +1, except in Ga-rich films with no In.", "r²SCAN": -0.25, "HSE06": -0.29}, {"member": "cell 4, site 165, Ga 28 (3 O and 1 H)", "note": "Its form is of a sort that in HSE06 is almost never as stable as charge +1, except in Ga-rich films with no In.", "r²SCAN": -0.05, "LAK": -0.07, "HSE06": -0.04}, {"member": "cell 4, site 169, Ga 37 (4 O and 1 H)", "note": "Its form is of a sort that in HSE06 is almost never as stable as charge +1, except in Ga-rich films with no In.", "r²SCAN": -0.39, "LAK": -0.38, "HSE06": -0.43}, {"member": "cell 5, site 133, Ga 11 (3 O and 1 H)", "note": "Its form lies over another that a wider search found at its site. Its form is of a sort that in HSE06 is almost never as stable as charge +1, except in Ga-rich films with no In.", "r²SCAN": -0.54, "LAK": -0.6, "HSE06": -0.58}, {"member": "cell 5, site 72, Ga 39 (3 O and 1 H)", "note": "Its form is of a sort that in HSE06 is almost never as stable as charge +1, except in Ga-rich films with no In.", "r²SCAN": -0.39, "LAK": -0.46, "HSE06": -0.43}, {"member": "cell 5, site 85, Ga 24 (3 O and 1 H)", "note": "Its form is of a sort that in HSE06 is almost never as stable as charge +1, except in Ga-rich films with no In.", "r²SCAN": -0.32, "LAK": -0.38, "HSE06": -0.35}, {"member": "cell 6, site 113, Ga 0 (3 O and 1 H)", "note": "Its form is of a sort that in HSE06 is almost never as stable as charge +1, except in Ga-rich films with no In.", "r²SCAN": -0.32, "LAK": -0.38, "HSE06": -0.31}, {"member": "cell 6, site 142, Ga 8 (3 O and 1 H)", "note": "Its form leaves a lasting rearrangement of the film. Its form lies over another that a wider search found at its site. Its form is of a sort that in HSE06 is almost never as stable as charge +1, except in Ga-rich films with no In.", "r²SCAN": -0.07, "LAK": -0.07, "HSE06": -0.09}, {"member": "cell 7, site 72, Ga 0 (3 O and 1 H)", "note": "Its form is of a sort that in HSE06 is almost never as stable as charge +1, except in Ga-rich films with no In.", "r²SCAN": -0.69, "LAK": -0.74, "HSE06": -0.75}, {"member": "cell 7, site 93, Ga 55 (4 O and 1 H)", "note": "Its form lies over another that a wider search found at its site. Its form is of a sort that in HSE06 is almost never as stable as charge +1, except in Ga-rich films with no In.", "r²SCAN": -0.21}, {"member": "cell 8, site 132, Ga 50 (4 O and 1 H)", "note": "Its form is of a sort that in HSE06 is almost never as stable as charge +1, except in Ga-rich films with no In.", "r²SCAN": -0.26}, {"member": "cell 8, site 133, Ga 25 (4 O and 1 H)", "note": "Its form is of a sort that in HSE06 is almost never as stable as charge +1, except in Ga-rich films with no In.", "LAK": -0.1}, {"note": "Its form is of a sort that in HSE06 is almost never as stable as charge +1, except in Ga-rich films with no In.", "r²SCAN": 0.4, "LAK": 0.42, "HSE06": 0.44}]}, {"quantity": "the Ga 2p shift of a metal with a share of the trapped electrons at charge −1 (with two electrons trapped on metals), with the hole, in eV", "methods_and_checks": ["Plane-wave PAW DFT in VASP 6.6.1, with the potentials In_d, Ga_d_GW, Zn, O and H, at 450 eV, in a periodic amorphous cell of about 72 metal atoms, made self-consistent at the one k-point (¼, ¼, ¼). Each run begins with a rough one in PBEsol, which in a charged cell gives a BRMIX warning, as it starts from neutral atoms. Every run is a single point at a structure that r²SCAN relaxed in our DFT code, in a cell that a learned potential had quenched. A defect's structure is a minimum from a search about one site. It needn't be the lowest there, nor its charge the stable one. The cell has one defect for about 100 O, and a uniform background cancels any charge. Its O are matched to the perfect film's by the least movement, which also names any vacant site, and a distance from the defect is from the nearest of that site and its H. r²SCAN and LAK are meta-GGAs, and HSE06 is a screened hybrid. A shift is a core electron's binding energy, as XPS sees it, less its element's mean in the perfect cell. An initial-state shift has no hole, and is that of the depth of r²SCAN's 1s level, for the metals too. A shift with the hole comes from the cost in total energy of taking an electron from one atom's O 1s, In 3d, Ga 2p or Zn 2p shell and out of the cell, while the valence electrons relax, without spin, and the atoms and the other core electrons are held. That cost less the 1s level's depth is set against its mean over eight O, or two atoms of that metal, drawn at random from the perfect cell, and the difference is added to the initial-state shift. A defect's cell is aligned with the perfect one on the levels of the half of the atoms that lie furthest from the defect. The atoms described are any hydroxyl's O, the nearest metal to any H on metal and, where electrons are trapped, the nearby metal or pair of metals whose spheres gain most s electrons in r²SCAN. Beside an H, those must also match the metals that hold the electrons in our DFT code. If that leaves no O or no metal, the most changed one is added, which is that within 4 Å whose 1s level the defect moves most, up or down. In, Ga and Zn count as bonded to O within 2.65, 2.35 and 2.5 Å, and to H within 2.45, 2.2 and 2.25, and H to O within 1.3. An initial-state shift can have the wrong sign beside a defect: in our first 450 or so defects, r²SCAN's hole added 0.4 to 1.0 eV at a hydroxyl, and took 0.3 to 1.0 eV from a metal with trapped electrons, 0.2 ± 0.1 from a hydride's metal and 0.1 ± 0.2 from an O beside a vacancy. Beside a charged defect that was alone, with no free carriers, the shifts would be roughly 0.2 eV higher for each positive charge and lower for each negative one, which can be 100% of them, and that isn't added. The few drawn atoms leave the zero of the shifts with a hole unsure by about 0.04 eV, or 8% of a shift of 0.5 eV. In five defects' cells, a cutoff of 600 eV or four k-points moved r²SCAN's shifts by at most 0.01 eV, or 2% of their mean size. Between gases, such shifts were within about 5% of those of PySCF with all electrons, though each metal had only two or three gases. No larger cell was tried, and no second code has repeated a film. Against hydroxyls' measured O 1s shifts in eight crystalline hydroxides and oxyhydroxides, r²SCAN's were 14% (0.16 eV) off on average, mostly too small, which passes our bar of 25%. LAK's and HSE06's were 12% off. In amorphous InGaZnO₄, ZnGa₂O₄ and ZnAl₂O₄, seven separations of O 1s from a metal's line, less the same in that metal's own oxide, were 92% (0.23 eV) off in r²SCAN, which misses that bar, though the sources themselves scatter by 0.1 to 0.3 eV. The shifts of metal–metal bonds in GaSe and InSe had the right sign and were 33% too small, but are too few for a test. No shift at a vacancy or a hydride was checked."], "members": [{"member": "cell 1, site 136, Ga 34 (3 O and 1 H)", "note": "Its form is of a sort that in HSE06 is almost never as stable as charge +1, except in Ga-rich films with no In.", "LAK": -0.78, "HSE06": -0.77}, {"member": "cell 1, site 136, Ga 8 (3 O)", "note": "Its form is of a sort that in HSE06 is almost never as stable as charge +1, except in Ga-rich films with no In.", "r²SCAN": -0.69, "LAK": -0.69, "HSE06": -0.72}, {"member": "cell 1, site 151, Ga 29 (4 O)", "note": "Its form lies over another that a wider search found at its site. Its form is of a sort that in HSE06 is almost never as stable as charge +1, except in Ga-rich films with no In.", "r²SCAN": -0.84, "LAK": -0.88, "HSE06": -0.89}, {"member": "cell 1, site 151, Ga 56 (3 O)", "note": "Its form lies over another that a wider search found at its site. Its form is of a sort that in HSE06 is almost never as stable as charge +1, except in Ga-rich films with no In.", "r²SCAN": -0.5, "LAK": -0.54, "HSE06": -0.54}, {"member": "cell 1, site 151, from a later search, Ga 48 (3 O)", "note": "Its form lies over another that a wider search found at its site. Its form is of a sort that in HSE06 is almost never as stable as charge +1, except in Ga-rich films with no In.", "r²SCAN": -0.95, "LAK": -0.98, "HSE06": -1.0}, {"member": "cell 1, site 154, Ga 50 (3 O)", "note": "Its form lies over another that a wider search found at its site. Its form is of a sort that in HSE06 is almost never as stable as charge +1, except in Ga-rich films with no In.", "r²SCAN": -0.93, "LAK": -0.93, "HSE06": -0.97}, {"member": "cell 1, site 154, Ga 53 (3 O and 1 H)", "note": "Its form lies over another that a wider search found at its site. Its form is of a sort that in HSE06 is almost never as stable as charge +1, except in Ga-rich films with no In.", "r²SCAN": -0.57, "LAK": -0.59, "HSE06": -0.59}, {"member": "cell 1, site 154, from a later search, Ga 50 (3 O)", "note": "Its form is of a sort that in HSE06 is almost never as stable as charge +1, except in Ga-rich films with no In.", "r²SCAN": -0.45, "LAK": -0.44, "HSE06": -0.49}, {"member": "cell 1, site 154, from a later search, Ga 53 (3 O)", "note": "Its form is of a sort that in HSE06 is almost never as stable as charge +1, except in Ga-rich films with no In.", "r²SCAN": -0.21, "LAK": -0.2}, {"note": "Its form is of a sort that in HSE06 is almost never as stable as charge +1, except in Ga-rich films with no In.", "r²SCAN": -0.46, "LAK": -0.48, "HSE06": -0.47}, {"note": "Its form is of a sort that in HSE06 is almost never as stable as charge +1, except in Ga-rich films with no In.", "r²SCAN": -0.53, "LAK": -0.57, "HSE06": -0.55}, {"member": "cell 2, site 115, Ga 40 (3 O)", "note": "Its form lies over another that a wider search found at its site. Its form is of a sort that in HSE06 is almost never as stable as charge +1, except in Ga-rich films with no In.", "r²SCAN": -0.69, "LAK": -0.69}, {"member": "cell 2, site 115, Ga 48 (2 O and 1 H)", "note": "Its form lies over another that a wider search found at its site. Its form is of a sort that in HSE06 is almost never as stable as charge +1, except in Ga-rich films with no In.", "r²SCAN": -0.7, "LAK": -0.72, "HSE06": -0.74}, {"member": "cell 2, site 115, from a later search, Ga 40 (3 O)", "note": "Its form lies over another that a wider search found at its site. Its form is of a sort that in HSE06 is almost never as stable as charge +1, except in Ga-rich films with no In.", "LAK": -0.72, "HSE06": -0.77}, {"member": "cell 2, site 115, from a later search, Ga 48 (3 O)", "note": "Its form lies over another that a wider search found at its site. Its form is of a sort that in HSE06 is almost never as stable as charge +1, except in Ga-rich films with no In.", "r²SCAN": -0.6, "LAK": -0.61, "HSE06": -0.64}, {"note": "Its form is of a sort that in HSE06 is almost never as stable as charge +1, except in Ga-rich films with no In.", "r²SCAN": -0.59, "LAK": -0.59, "HSE06": -0.62}, {"note": "Its form is of a sort that in HSE06 is almost never as stable as charge +1, except in Ga-rich films with no In.", "r²SCAN": -0.31, "LAK": -0.34, "HSE06": -0.32}, {"member": "cell 3, site 145, Ga 3 (3 O)", "note": "Its form is of a sort that in HSE06 is almost never as stable as charge +1, except in Ga-rich films with no In.", "r²SCAN": -0.38, "LAK": -0.37, "HSE06": -0.41}, {"member": "cell 3, site 145, Ga 59 (2 O and 1 H)", "note": "Its form is of a sort that in HSE06 is almost never as stable as charge +1, except in Ga-rich films with no In.", "r²SCAN": -0.59, "LAK": -0.62, "HSE06": -0.63}, {"member": "cell 3, site 162, Ga 23 (3 O and 1 H)", "note": "Its form leaves a lasting rearrangement of the film. Its form is of a sort that in HSE06 is almost never as stable as charge +1, except in Ga-rich films with no In.", "r²SCAN": -0.88, "LAK": -0.93, "HSE06": -0.94}, {"member": "cell 3, site 162, Ga 57 (3 O)", "note": "Its form leaves a lasting rearrangement of the film. Its form is of a sort that in HSE06 is almost never as stable as charge +1, except in Ga-rich films with no In.", "r²SCAN": -0.91, "LAK": -0.97, "HSE06": -0.98}, {"member": "cell 3, site 92, Ga 33 (3 O)", "note": "Its form is of a sort that in HSE06 is almost never as stable as charge +1, except in Ga-rich films with no In."}, {"member": "cell 3, site 92, Ga 40 (3 O and 1 H)", "note": "Its form is of a sort that in HSE06 is almost never as stable as charge +1, except in Ga-rich films with no In.", "LAK": -0.26, "HSE06": -0.26}, {"member": "cell 4, site 130, Ga 3 (3 O)", "note": "Its form is of a sort that in HSE06 is almost never as stable as charge +1, except in Ga-rich films with no In.", "r²SCAN": -0.57, "LAK": -0.58, "HSE06": -0.62}, {"member": "cell 4, site 130, Ga 55 (4 O)", "note": "Its form is of a sort that in HSE06 is almost never as stable as charge +1, except in Ga-rich films with no In.", "HSE06": -0.77}, {"member": "cell 4, site 165, Ga 20 (3 O)", "note": "Its form is of a sort that in HSE06 is almost never as stable as charge +1, except in Ga-rich films with no In.", "r²SCAN": -1.12, "LAK": -1.19, "HSE06": -1.19}, {"member": "cell 4, site 165, Ga 40 (3 O)", "note": "Its form is of a sort that in HSE06 is almost never as stable as charge +1, except in Ga-rich films with no In.", "r²SCAN": -0.63}, {"member": "cell 4, site 169, Ga 46 (3 O)", "note": "Its form is of a sort that in HSE06 is almost never as stable as charge +1, except in Ga-rich films with no In.", "r²SCAN": -0.25, "HSE06": -0.29}, {"member": "cell 4, site 169, Ga 53 (3 O)", "note": "Its form is of a sort that in HSE06 is almost never as stable as charge +1, except in Ga-rich films with no In.", "LAK": -0.25, "HSE06": -0.26}, {"member": "cell 5, site 133, Ga 56 (4 O)", "note": "Its form lies over another that a wider search found at its site. Its form is of a sort that in HSE06 is almost never as stable as charge +1, except in Ga-rich films with no In.", "r²SCAN": -0.43, "LAK": -0.42, "HSE06": -0.47}, {"member": "cell 5, site 72, Ga 25 (3 O)", "note": "Its form is of a sort that in HSE06 is almost never as stable as charge +1, except in Ga-rich films with no In.", "r²SCAN": -0.94, "LAK": -1.01, "HSE06": -1.0}, {"member": "cell 5, site 72, Ga 53 (3 O)", "note": "Its form is of a sort that in HSE06 is almost never as stable as charge +1, except in Ga-rich films with no In.", "r²SCAN": -0.9, "LAK": -0.98, "HSE06": -0.96}, {"member": "cell 5, site 85, Ga 1 (4 O)", "note": "Its form is of a sort that in HSE06 is almost never as stable as charge +1, except in Ga-rich films with no In.", "r²SCAN": -0.66, "HSE06": -0.7}, {"member": "cell 5, site 85, Ga 29 (3 O)", "note": "Its form is of a sort that in HSE06 is almost never as stable as charge +1, except in Ga-rich films with no In.", "LAK": -0.75, "HSE06": -0.72}, {"member": "cell 6, site 113, Ga 54 (3 O)", "note": "Its form is of a sort that in HSE06 is almost never as stable as charge +1, except in Ga-rich films with no In.", "r²SCAN": -0.31, "LAK": -0.34, "HSE06": -0.32}, {"member": "cell 6, site 113, Ga 59 (3 O)", "note": "Its form is of a sort that in HSE06 is almost never as stable as charge +1, except in Ga-rich films with no In.", "r²SCAN": -0.41, "LAK": -0.43, "HSE06": -0.43}, {"note": "Its form lies over another that a wider search found at its site. Its form is of a sort that in HSE06 is almost never as stable as charge +1, except in Ga-rich films with no In.", "r²SCAN": -0.62, "HSE06": -0.65}, {"note": "Its form lies over another that a wider search found at its site. Its form is of a sort that in HSE06 is almost never as stable as charge +1, except in Ga-rich films with no In.", "r²SCAN": -0.38, "LAK": -0.42, "HSE06": -0.39}, {"member": "cell 6, site 142, Ga 13 (3 O)", "note": "Its form leaves a lasting rearrangement of the film. Its form lies over another that a wider search found at its site. Its form is of a sort that in HSE06 is almost never as stable as charge +1, except in Ga-rich films with no In.", "r²SCAN": -0.26, "LAK": -0.29, "HSE06": -0.27}, {"member": "cell 6, site 142, Ga 15 (3 O)", "note": "Its form leaves a lasting rearrangement of the film. Its form lies over another that a wider search found at its site. Its form is of a sort that in HSE06 is almost never as stable as charge +1, except in Ga-rich films with no In.", "r²SCAN": -0.3, "HSE06": -0.31}, {"member": "cell 7, site 167, Ga 13 (3 O)", "note": "Its form is of a sort that in HSE06 is almost never as stable as charge +1, except in Ga-rich films with no In.", "r²SCAN": -0.51, "LAK": -0.56, "HSE06": -0.56}, {"member": "cell 7, site 167, Ga 58 (3 O)", "note": "Its form is of a sort that in HSE06 is almost never as stable as charge +1, except in Ga-rich films with no In.", "r²SCAN": -0.5, "LAK": -0.59, "HSE06": -0.54}, {"member": "cell 7, site 72, Ga 14 (3 O)", "note": "Its form is of a sort that in HSE06 is almost never as stable as charge +1, except in Ga-rich films with no In.", "r²SCAN": -0.83, "LAK": -0.9, "HSE06": -0.9}, {"member": "cell 7, site 72, Ga 28 (3 O)", "note": "Its form is of a sort that in HSE06 is almost never as stable as charge +1, except in Ga-rich films with no In.", "LAK": -0.77, "HSE06": -0.77}, {"member": "cell 7, site 93, Ga 11 (3 O)", "note": "Its form lies over another that a wider search found at its site. Its form is of a sort that in HSE06 is almost never as stable as charge +1, except in Ga-rich films with no In.", "r²SCAN": -0.5, "LAK": -0.57, "HSE06": -0.54}, {"member": "cell 7, site 93, Ga 8 (3 O)", "note": "Its form lies over another that a wider search found at its site. Its form is of a sort that in HSE06 is almost never as stable as charge +1, except in Ga-rich films with no In.", "r²SCAN": -0.41, "LAK": -0.48, "HSE06": -0.43}, {"member": "cell 8, site 132, Ga 39 (3 O)", "note": "Its form is of a sort that in HSE06 is almost never as stable as charge +1, except in Ga-rich films with no In.", "r²SCAN": -0.96, "LAK": -0.93, "HSE06": -0.98}, {"member": "cell 8, site 132, Ga 59 (4 O)", "note": "Its form is of a sort that in HSE06 is almost never as stable as charge +1, except in Ga-rich films with no In.", "r²SCAN": -0.44, "LAK": -0.4, "HSE06": -0.44}, {"member": "cell 8, site 133, Ga 37 (3 O)", "note": "Its form is of a sort that in HSE06 is almost never as stable as charge +1, except in Ga-rich films with no In.", "r²SCAN": -0.47, "LAK": -0.42, "HSE06": -0.47}, {"member": "cell 8, site 133, Ga 51 (3 O and 1 H)", "note": "Its form is of a sort that in HSE06 is almost never as stable as charge +1, except in Ga-rich films with no In."}, {"note": "Its form is of a sort that in HSE06 is almost never as stable as charge +1, except in Ga-rich films with no In.", "r²SCAN": -0.29, "LAK": -0.27, "HSE06": -0.29}, {"note": "Its form is of a sort that in HSE06 is almost never as stable as charge +1, except in Ga-rich films with no In.", "r²SCAN": -0.7, "LAK": -0.72}]}, {"quantity": "the Ga 2p shift of the nearest metal to an H on metal at charge +1, with the hole, in eV", "methods_and_checks": ["Plane-wave PAW DFT in VASP 6.6.1, with the potentials In_d, Ga_d_GW, Zn, O and H, at 450 eV, in a periodic amorphous cell of about 72 metal atoms, made self-consistent at the one k-point (¼, ¼, ¼). Each run begins with a rough one in PBEsol, which in a charged cell gives a BRMIX warning, as it starts from neutral atoms. Every run is a single point at a structure that r²SCAN relaxed in our DFT code, in a cell that a learned potential had quenched. A defect's structure is a minimum from a search about one site. It needn't be the lowest there, nor its charge the stable one. The cell has one defect for about 100 O, and a uniform background cancels any charge. Its O are matched to the perfect film's by the least movement, which also names any vacant site, and a distance from the defect is from the nearest of that site and its H. r²SCAN and LAK are meta-GGAs, and HSE06 is a screened hybrid. A shift is a core electron's binding energy, as XPS sees it, less its element's mean in the perfect cell. An initial-state shift has no hole, and is that of the depth of r²SCAN's 1s level, for the metals too. A shift with the hole comes from the cost in total energy of taking an electron from one atom's O 1s, In 3d, Ga 2p or Zn 2p shell and out of the cell, while the valence electrons relax, without spin, and the atoms and the other core electrons are held. That cost less the 1s level's depth is set against its mean over eight O, or two atoms of that metal, drawn at random from the perfect cell, and the difference is added to the initial-state shift. A defect's cell is aligned with the perfect one on the levels of the half of the atoms that lie furthest from the defect. The atoms described are any hydroxyl's O, the nearest metal to any H on metal and, where electrons are trapped, the nearby metal or pair of metals whose spheres gain most s electrons in r²SCAN. Beside an H, those must also match the metals that hold the electrons in our DFT code. If that leaves no O or no metal, the most changed one is added, which is that within 4 Å whose 1s level the defect moves most, up or down. In, Ga and Zn count as bonded to O within 2.65, 2.35 and 2.5 Å, and to H within 2.45, 2.2 and 2.25, and H to O within 1.3. An initial-state shift can have the wrong sign beside a defect: in our first 450 or so defects, r²SCAN's hole added 0.4 to 1.0 eV at a hydroxyl, and took 0.3 to 1.0 eV from a metal with trapped electrons, 0.2 ± 0.1 from a hydride's metal and 0.1 ± 0.2 from an O beside a vacancy. Beside a charged defect that was alone, with no free carriers, the shifts would be roughly 0.2 eV higher for each positive charge and lower for each negative one, which can be 100% of them, and that isn't added. The few drawn atoms leave the zero of the shifts with a hole unsure by about 0.04 eV, or 8% of a shift of 0.5 eV. In five defects' cells, a cutoff of 600 eV or four k-points moved r²SCAN's shifts by at most 0.01 eV, or 2% of their mean size. Between gases, such shifts were within about 5% of those of PySCF with all electrons, though each metal had only two or three gases. No larger cell was tried, and no second code has repeated a film. Against hydroxyls' measured O 1s shifts in eight crystalline hydroxides and oxyhydroxides, r²SCAN's were 14% (0.16 eV) off on average, mostly too small, which passes our bar of 25%. LAK's and HSE06's were 12% off. In amorphous InGaZnO₄, ZnGa₂O₄ and ZnAl₂O₄, seven separations of O 1s from a metal's line, less the same in that metal's own oxide, were 92% (0.23 eV) off in r²SCAN, which misses that bar, though the sources themselves scatter by 0.1 to 0.3 eV. The shifts of metal–metal bonds in GaSe and InSe had the right sign and were 33% too small, but are too few for a test. No shift at a vacancy or a hydride was checked."], "members": [{"member": "cell 1, site 136, Ga 8 (3 O and 1 H)", "note": "Its form leaves a lasting rearrangement of the film.", "r²SCAN": -0.12, "LAK": -0.14, "HSE06": -0.13}, {"member": "cell 1, site 151, Ga 48 (3 O and 1 H)"}, {"member": "cell 1, site 154, Ga 50 (3 O and 1 H)", "r²SCAN": 0.05, "LAK": 0.07, "HSE06": 0.05}, {"r²SCAN": 0.19}, {"member": "cell 2, site 115, Ga 40 (3 O and 1 H)", "r²SCAN": -0.13, "LAK": -0.13}, {"r²SCAN": 0.29, "LAK": 0.32, "HSE06": 0.29}, {"member": "cell 3, site 145, Ga 59 (3 O and 1 H)", "note": "Its form leaves a lasting rearrangement of the film.", "r²SCAN": -0.06, "LAK": -0.09, "HSE06": -0.1}, {"member": "cell 3, site 162, Ga 16 (4 O and 1 H)", "r²SCAN": 0.08, "LAK": 0.11, "HSE06": 0.09}, {"member": "cell 3, site 92, Ga 40 (3 O and 1 H)", "r²SCAN": 0.2}, {"member": "cell 4, site 130, Ga 3 (3 O and 1 H)", "r²SCAN": 0.25, "LAK": 0.25, "HSE06": 0.25}, {"member": "cell 4, site 165, Ga 28 (3 O and 1 H)", "note": "Its form leaves a lasting rearrangement of the film.", "r²SCAN": 0.07, "LAK": 0.05, "HSE06": 0.08}, {"member": "cell 4, site 169, Ga 53 (3 O and 1 H)", "r²SCAN": -0.09, "LAK": -0.12, "HSE06": -0.13}, {"member": "cell 5, site 133, Ga 56 (3 O and 1 H)", "r²SCAN": 0.41, "LAK": 0.39, "HSE06": 0.41}, {"member": "cell 5, site 72, Ga 39 (3 O and 1 H)", "note": "Its form leaves a lasting rearrangement of the film.", "r²SCAN": -0.19, "LAK": -0.26}, {"member": "cell 5, site 85, Ga 24 (3 O and 1 H)", "HSE06": 0.3}, {"member": "cell 6, site 113, Ga 0 (3 O and 1 H)", "note": "Its form leaves a lasting rearrangement of the film.", "r²SCAN": 0.66, "LAK": 0.64}, {"r²SCAN": -0.19, "HSE06": -0.21}, {"member": "cell 6, site 142, Ga 15 (3 O and 1 H)", "note": "Its form leaves a lasting rearrangement of the film.", "r²SCAN": 0.52, "LAK": 0.5, "HSE06": 0.59}, {"member": "cell 7, site 167, Ga 13 (3 O and 1 H)", "r²SCAN": 0.04, "LAK": -0.01, "HSE06": 0.02}, {"member": "cell 7, site 72, Ga 14 (3 O and 1 H)", "r²SCAN": -0.62, "LAK": -0.69}, {"member": "cell 7, site 93, Ga 11 (3 O and 1 H)", "note": "Its form leaves a lasting rearrangement of the film."}, {"member": "cell 8, site 132, Ga 39 (3 O and 1 H)", "r²SCAN": -0.5, "LAK": -0.49, "HSE06": -0.52}, {"member": "cell 8, site 133, Ga 51 (3 O and 1 H)", "r²SCAN": 0.03, "LAK": 0.08, "HSE06": 0.02}, {"r²SCAN": 0.2}]}, {"quantity": "the O 1s shift of the most changed O within 4 Å at charge −1 (with two electrons trapped on metals), with the hole, in eV", "methods_and_checks": ["Plane-wave PAW DFT in VASP 6.6.1, with the potentials In_d, Ga_d_GW, Zn, O and H, at 450 eV, in a periodic amorphous cell of about 72 metal atoms, made self-consistent at the one k-point (¼, ¼, ¼). Each run begins with a rough one in PBEsol, which in a charged cell gives a BRMIX warning, as it starts from neutral atoms. Every run is a single point at a structure that r²SCAN relaxed in our DFT code, in a cell that a learned potential had quenched. A defect's structure is a minimum from a search about one site. It needn't be the lowest there, nor its charge the stable one. The cell has one defect for about 100 O, and a uniform background cancels any charge. Its O are matched to the perfect film's by the least movement, which also names any vacant site, and a distance from the defect is from the nearest of that site and its H. r²SCAN and LAK are meta-GGAs, and HSE06 is a screened hybrid. A shift is a core electron's binding energy, as XPS sees it, less its element's mean in the perfect cell. An initial-state shift has no hole, and is that of the depth of r²SCAN's 1s level, for the metals too. A shift with the hole comes from the cost in total energy of taking an electron from one atom's O 1s, In 3d, Ga 2p or Zn 2p shell and out of the cell, while the valence electrons relax, without spin, and the atoms and the other core electrons are held. That cost less the 1s level's depth is set against its mean over eight O, or two atoms of that metal, drawn at random from the perfect cell, and the difference is added to the initial-state shift. A defect's cell is aligned with the perfect one on the levels of the half of the atoms that lie furthest from the defect. The atoms described are any hydroxyl's O, the nearest metal to any H on metal and, where electrons are trapped, the nearby metal or pair of metals whose spheres gain most s electrons in r²SCAN. Beside an H, those must also match the metals that hold the electrons in our DFT code. If that leaves no O or no metal, the most changed one is added, which is that within 4 Å whose 1s level the defect moves most, up or down. In, Ga and Zn count as bonded to O within 2.65, 2.35 and 2.5 Å, and to H within 2.45, 2.2 and 2.25, and H to O within 1.3. An initial-state shift can have the wrong sign beside a defect: in our first 450 or so defects, r²SCAN's hole added 0.4 to 1.0 eV at a hydroxyl, and took 0.3 to 1.0 eV from a metal with trapped electrons, 0.2 ± 0.1 from a hydride's metal and 0.1 ± 0.2 from an O beside a vacancy. Beside a charged defect that was alone, with no free carriers, the shifts would be roughly 0.2 eV higher for each positive charge and lower for each negative one, which can be 100% of them, and that isn't added. The few drawn atoms leave the zero of the shifts with a hole unsure by about 0.04 eV, or 8% of a shift of 0.5 eV. In five defects' cells, a cutoff of 600 eV or four k-points moved r²SCAN's shifts by at most 0.01 eV, or 2% of their mean size. Between gases, such shifts were within about 5% of those of PySCF with all electrons, though each metal had only two or three gases. No larger cell was tried, and no second code has repeated a film. Against hydroxyls' measured O 1s shifts in eight crystalline hydroxides and oxyhydroxides, r²SCAN's were 14% (0.16 eV) off on average, mostly too small, which passes our bar of 25%. LAK's and HSE06's were 12% off. In amorphous InGaZnO₄, ZnGa₂O₄ and ZnAl₂O₄, seven separations of O 1s from a metal's line, less the same in that metal's own oxide, were 92% (0.23 eV) off in r²SCAN, which misses that bar, though the sources themselves scatter by 0.1 to 0.3 eV. The shifts of metal–metal bonds in GaSe and InSe had the right sign and were 33% too small, but are too few for a test. No shift at a vacancy or a hydride was checked."], "members": [{"member": "cell 1, site 136, O 127 (Ga2)", "note": "Its form is of a sort that in HSE06 is almost never as stable as charge +1, except in Ga-rich films with no In.", "r²SCAN": -1.07, "LAK": -1.08, "HSE06": -1.11}, {"member": "cell 1, site 151, O 143 (Ga2Zn)", "note": "Its form lies over another that a wider search found at its site. Its form is of a sort that in HSE06 is almost never as stable as charge +1, except in Ga-rich films with no In.", "r²SCAN": -1.13, "LAK": -1.19, "HSE06": -1.18}, {"member": "cell 1, site 151, from a later search, O 154 (Ga2Zn)", "note": "Its form lies over another that a wider search found at its site. Its form is of a sort that in HSE06 is almost never as stable as charge +1, except in Ga-rich films with no In.", "r²SCAN": -0.75, "LAK": -0.8, "HSE06": -0.79}, {"member": "cell 1, site 154, O 139 (Ga3)", "note": "Its form lies over another that a wider search found at its site. Its form is of a sort that in HSE06 is almost never as stable as charge +1, except in Ga-rich films with no In.", "HSE06": -0.21}, {"member": "cell 1, site 154, from a later search, O 152 (Ga3)", "note": "Its form is of a sort that in HSE06 is almost never as stable as charge +1, except in Ga-rich films with no In.", "r²SCAN": -0.21, "HSE06": -0.21}, {"note": "Its form is of a sort that in HSE06 is almost never as stable as charge +1, except in Ga-rich films with no In.", "r²SCAN": -0.36, "LAK": -0.36, "HSE06": -0.38}, {"member": "cell 2, site 115, O 146 (Ga3Zn)", "note": "Its form lies over another that a wider search found at its site. Its form is of a sort that in HSE06 is almost never as stable as charge +1, except in Ga-rich films with no In.", "r²SCAN": 0.27, "LAK": 0.25}, {"member": "cell 2, site 115, from a later search, O 163 (Ga3)", "note": "Its form lies over another that a wider search found at its site. Its form is of a sort that in HSE06 is almost never as stable as charge +1, except in Ga-rich films with no In.", "r²SCAN": -0.58, "LAK": -0.59, "HSE06": -0.59}, {"note": "Its form is of a sort that in HSE06 is almost never as stable as charge +1, except in Ga-rich films with no In."}, {"member": "cell 3, site 145, O 114 (Ga2)", "note": "Its form is of a sort that in HSE06 is almost never as stable as charge +1, except in Ga-rich films with no In.", "LAK": -0.72, "HSE06": -0.76}, {"member": "cell 3, site 162, O 148 (Ga2)", "note": "Its form leaves a lasting rearrangement of the film. Its form is of a sort that in HSE06 is almost never as stable as charge +1, except in Ga-rich films with no In.", "r²SCAN": -1.6, "LAK": -1.59, "HSE06": -1.65}, {"member": "cell 3, site 92, O 73 (Ga2)", "note": "Its form is of a sort that in HSE06 is almost never as stable as charge +1, except in Ga-rich films with no In.", "r²SCAN": -1.23, "LAK": -1.21, "HSE06": -1.27}, {"member": "cell 4, site 130, O 86 (GaZn2)", "note": "Its form is of a sort that in HSE06 is almost never as stable as charge +1, except in Ga-rich films with no In.", "r²SCAN": -0.41, "LAK": -0.42, "HSE06": -0.44}, {"member": "cell 4, site 165, O 134 (Ga3)", "note": "Its form is of a sort that in HSE06 is almost never as stable as charge +1, except in Ga-rich films with no In.", "r²SCAN": -0.29, "LAK": -0.27}, {"member": "cell 4, site 169, O 115 (Ga3Zn)", "note": "Its form is of a sort that in HSE06 is almost never as stable as charge +1, except in Ga-rich films with no In.", "LAK": 0.2}, {"member": "cell 5, site 133, O 111 (Ga3)", "note": "Its form lies over another that a wider search found at its site. Its form is of a sort that in HSE06 is almost never as stable as charge +1, except in Ga-rich films with no In.", "r²SCAN": -0.53, "LAK": -0.52, "HSE06": -0.56}, {"member": "cell 5, site 72, O 135 (Ga2Zn)", "note": "Its form is of a sort that in HSE06 is almost never as stable as charge +1, except in Ga-rich films with no In.", "r²SCAN": -0.3, "LAK": -0.32, "HSE06": -0.34}, {"note": "Its form is of a sort that in HSE06 is almost never as stable as charge +1, except in Ga-rich films with no In.", "r²SCAN": -0.89, "LAK": -0.91, "HSE06": -0.92}, {"member": "cell 6, site 113, O 127 (Ga3)", "note": "Its form is of a sort that in HSE06 is almost never as stable as charge +1, except in Ga-rich films with no In.", "r²SCAN": -0.09, "LAK": -0.11, "HSE06": -0.09}, {"note": "Its form lies over another that a wider search found at its site. Its form is of a sort that in HSE06 is almost never as stable as charge +1, except in Ga-rich films with no In.", "r²SCAN": -0.1, "LAK": -0.1, "HSE06": -0.1}, {"member": "cell 6, site 142, O 115 (Ga3)", "note": "Its form leaves a lasting rearrangement of the film. Its form lies over another that a wider search found at its site. Its form is of a sort that in HSE06 is almost never as stable as charge +1, except in Ga-rich films with no In.", "r²SCAN": 0.09, "LAK": 0.11, "HSE06": 0.1}, {"member": "cell 7, site 167, O 137 (Ga3)", "note": "Its form is of a sort that in HSE06 is almost never as stable as charge +1, except in Ga-rich films with no In.", "r²SCAN": -0.7, "HSE06": -0.7}, {"member": "cell 7, site 72, O 167 (Ga3)", "note": "Its form is of a sort that in HSE06 is almost never as stable as charge +1, except in Ga-rich films with no In.", "r²SCAN": -0.67, "HSE06": -0.69}, {"member": "cell 7, site 93, O 113 (Ga2Zn)", "note": "Its form lies over another that a wider search found at its site. Its form is of a sort that in HSE06 is almost never as stable as charge +1, except in Ga-rich films with no In.", "r²SCAN": -0.42, "LAK": -0.43, "HSE06": -0.43}, {"member": "cell 8, site 132, O 164 (Ga2Zn2)", "note": "Its form is of a sort that in HSE06 is almost never as stable as charge +1, except in Ga-rich films with no In.", "r²SCAN": -0.66, "HSE06": -0.69}, {"member": "cell 8, site 133, O 139 (Ga3)", "note": "Its form is of a sort that in HSE06 is almost never as stable as charge +1, except in Ga-rich films with no In.", "r²SCAN": -0.27, "LAK": -0.25, "HSE06": -0.27}, {"note": "Its form is of a sort that in HSE06 is almost never as stable as charge +1, except in Ga-rich films with no In.", "r²SCAN": 0.43, "LAK": 0.45, "HSE06": 0.45}]}, {"quantity": "the O 1s shift of the most changed O within 4 Å at charge +1, with the hole, in eV", "methods_and_checks": ["Plane-wave PAW DFT in VASP 6.6.1, with the potentials In_d, Ga_d_GW, Zn, O and H, at 450 eV, in a periodic amorphous cell of about 72 metal atoms, made self-consistent at the one k-point (¼, ¼, ¼). Each run begins with a rough one in PBEsol, which in a charged cell gives a BRMIX warning, as it starts from neutral atoms. Every run is a single point at a structure that r²SCAN relaxed in our DFT code, in a cell that a learned potential had quenched. A defect's structure is a minimum from a search about one site. It needn't be the lowest there, nor its charge the stable one. The cell has one defect for about 100 O, and a uniform background cancels any charge. Its O are matched to the perfect film's by the least movement, which also names any vacant site, and a distance from the defect is from the nearest of that site and its H. r²SCAN and LAK are meta-GGAs, and HSE06 is a screened hybrid. A shift is a core electron's binding energy, as XPS sees it, less its element's mean in the perfect cell. An initial-state shift has no hole, and is that of the depth of r²SCAN's 1s level, for the metals too. A shift with the hole comes from the cost in total energy of taking an electron from one atom's O 1s, In 3d, Ga 2p or Zn 2p shell and out of the cell, while the valence electrons relax, without spin, and the atoms and the other core electrons are held. That cost less the 1s level's depth is set against its mean over eight O, or two atoms of that metal, drawn at random from the perfect cell, and the difference is added to the initial-state shift. A defect's cell is aligned with the perfect one on the levels of the half of the atoms that lie furthest from the defect. The atoms described are any hydroxyl's O, the nearest metal to any H on metal and, where electrons are trapped, the nearby metal or pair of metals whose spheres gain most s electrons in r²SCAN. Beside an H, those must also match the metals that hold the electrons in our DFT code. If that leaves no O or no metal, the most changed one is added, which is that within 4 Å whose 1s level the defect moves most, up or down. In, Ga and Zn count as bonded to O within 2.65, 2.35 and 2.5 Å, and to H within 2.45, 2.2 and 2.25, and H to O within 1.3. An initial-state shift can have the wrong sign beside a defect: in our first 450 or so defects, r²SCAN's hole added 0.4 to 1.0 eV at a hydroxyl, and took 0.3 to 1.0 eV from a metal with trapped electrons, 0.2 ± 0.1 from a hydride's metal and 0.1 ± 0.2 from an O beside a vacancy. Beside a charged defect that was alone, with no free carriers, the shifts would be roughly 0.2 eV higher for each positive charge and lower for each negative one, which can be 100% of them, and that isn't added. The few drawn atoms leave the zero of the shifts with a hole unsure by about 0.04 eV, or 8% of a shift of 0.5 eV. In five defects' cells, a cutoff of 600 eV or four k-points moved r²SCAN's shifts by at most 0.01 eV, or 2% of their mean size. Between gases, such shifts were within about 5% of those of PySCF with all electrons, though each metal had only two or three gases. No larger cell was tried, and no second code has repeated a film. Against hydroxyls' measured O 1s shifts in eight crystalline hydroxides and oxyhydroxides, r²SCAN's were 14% (0.16 eV) off on average, mostly too small, which passes our bar of 25%. LAK's and HSE06's were 12% off. In amorphous InGaZnO₄, ZnGa₂O₄ and ZnAl₂O₄, seven separations of O 1s from a metal's line, less the same in that metal's own oxide, were 92% (0.23 eV) off in r²SCAN, which misses that bar, though the sources themselves scatter by 0.1 to 0.3 eV. The shifts of metal–metal bonds in GaSe and InSe had the right sign and were 33% too small, but are too few for a test. No shift at a vacancy or a hydride was checked."], "members": [{"member": "cell 1, site 136, O 134 (Ga2Zn)", "note": "Its form leaves a lasting rearrangement of the film.", "r²SCAN": -0.77, "LAK": -0.81, "HSE06": -0.82}, {"member": "cell 1, site 151, O 99 (Ga3)", "r²SCAN": 1.08, "LAK": 1.1, "HSE06": 1.12}, {"member": "cell 1, site 154, O 152 (Ga3)", "r²SCAN": 0.26, "LAK": 0.26, "HSE06": 0.27}, {"r²SCAN": -0.54, "LAK": -0.52, "HSE06": -0.54}, {"member": "cell 2, site 115, O 79 (Ga2Zn)", "r²SCAN": -0.18, "LAK": -0.19, "HSE06": -0.18}, {"r²SCAN": 0.25, "HSE06": 0.27}, {"member": "cell 3, site 145, O 94 (Ga2Zn)", "note": "Its form leaves a lasting rearrangement of the film.", "r²SCAN": -0.58, "LAK": -0.58, "HSE06": -0.62}, {"member": "cell 3, site 162, O 165 (Ga3)", "r²SCAN": -0.15, "LAK": -0.11, "HSE06": -0.15}, {"member": "cell 3, site 92, O 159 (Ga2Zn)", "r²SCAN": 0.21, "LAK": 0.19, "HSE06": 0.21}, {"member": "cell 4, site 130, O 90 (Ga3)", "r²SCAN": 0.55, "LAK": 0.56, "HSE06": 0.59}, {"member": "cell 4, site 165, O 134 (Ga3)", "note": "Its form leaves a lasting rearrangement of the film.", "LAK": -0.67, "HSE06": -0.69}, {"member": "cell 4, site 169, O 115 (Ga2Zn)", "r²SCAN": -0.44, "LAK": -0.44, "HSE06": -0.45}, {"member": "cell 5, site 133, O 97 (Ga2Zn)", "r²SCAN": -0.12, "LAK": -0.13, "HSE06": -0.12}, {"member": "cell 5, site 72, O 130 (Ga3Zn)", "note": "Its form leaves a lasting rearrangement of the film.", "r²SCAN": 0.45, "LAK": 0.44, "HSE06": 0.46}, {"member": "cell 6, site 113, O 152 (Ga3)", "note": "Its form leaves a lasting rearrangement of the film.", "r²SCAN": 0.59, "LAK": 0.61, "HSE06": 0.64}, {"r²SCAN": 0.64, "LAK": 0.66}, {"member": "cell 6, site 142, O 98 (Ga2)", "note": "Its form leaves a lasting rearrangement of the film.", "r²SCAN": -1.25, "LAK": -1.25, "HSE06": -1.29}, {"member": "cell 7, site 167, O 168 (Ga2Zn)", "r²SCAN": 0.4, "LAK": 0.42, "HSE06": 0.42}, {"member": "cell 7, site 72, O 167 (Ga3)", "r²SCAN": 0.29, "LAK": 0.3, "HSE06": 0.31}, {"member": "cell 7, site 93, O 134 (Ga3)", "note": "Its form leaves a lasting rearrangement of the film.", "r²SCAN": 0.25, "LAK": 0.27, "HSE06": 0.29}, {"member": "cell 8, site 132, O 134 (Ga3)"}, {"member": "cell 8, site 133, O 114 (Ga3)", "r²SCAN": 0.66, "LAK": 0.67, "HSE06": 0.7}]}, {"quantity": "the Zn 2p shift of a metal with a share of the trapped electrons at charge −1 (with two electrons trapped on metals), with the hole, in eV", "methods_and_checks": ["Plane-wave PAW DFT in VASP 6.6.1, with the potentials In_d, Ga_d_GW, Zn, O and H, at 450 eV, in a periodic amorphous cell of about 72 metal atoms, made self-consistent at the one k-point (¼, ¼, ¼). Each run begins with a rough one in PBEsol, which in a charged cell gives a BRMIX warning, as it starts from neutral atoms. Every run is a single point at a structure that r²SCAN relaxed in our DFT code, in a cell that a learned potential had quenched. A defect's structure is a minimum from a search about one site. It needn't be the lowest there, nor its charge the stable one. The cell has one defect for about 100 O, and a uniform background cancels any charge. Its O are matched to the perfect film's by the least movement, which also names any vacant site, and a distance from the defect is from the nearest of that site and its H. r²SCAN and LAK are meta-GGAs, and HSE06 is a screened hybrid. A shift is a core electron's binding energy, as XPS sees it, less its element's mean in the perfect cell. An initial-state shift has no hole, and is that of the depth of r²SCAN's 1s level, for the metals too. A shift with the hole comes from the cost in total energy of taking an electron from one atom's O 1s, In 3d, Ga 2p or Zn 2p shell and out of the cell, while the valence electrons relax, without spin, and the atoms and the other core electrons are held. That cost less the 1s level's depth is set against its mean over eight O, or two atoms of that metal, drawn at random from the perfect cell, and the difference is added to the initial-state shift. A defect's cell is aligned with the perfect one on the levels of the half of the atoms that lie furthest from the defect. The atoms described are any hydroxyl's O, the nearest metal to any H on metal and, where electrons are trapped, the nearby metal or pair of metals whose spheres gain most s electrons in r²SCAN. Beside an H, those must also match the metals that hold the electrons in our DFT code. If that leaves no O or no metal, the most changed one is added, which is that within 4 Å whose 1s level the defect moves most, up or down. In, Ga and Zn count as bonded to O within 2.65, 2.35 and 2.5 Å, and to H within 2.45, 2.2 and 2.25, and H to O within 1.3. An initial-state shift can have the wrong sign beside a defect: in our first 450 or so defects, r²SCAN's hole added 0.4 to 1.0 eV at a hydroxyl, and took 0.3 to 1.0 eV from a metal with trapped electrons, 0.2 ± 0.1 from a hydride's metal and 0.1 ± 0.2 from an O beside a vacancy. Beside a charged defect that was alone, with no free carriers, the shifts would be roughly 0.2 eV higher for each positive charge and lower for each negative one, which can be 100% of them, and that isn't added. The few drawn atoms leave the zero of the shifts with a hole unsure by about 0.04 eV, or 8% of a shift of 0.5 eV. In five defects' cells, a cutoff of 600 eV or four k-points moved r²SCAN's shifts by at most 0.01 eV, or 2% of their mean size. Between gases, such shifts were within about 5% of those of PySCF with all electrons, though each metal had only two or three gases. No larger cell was tried, and no second code has repeated a film. Against hydroxyls' measured O 1s shifts in eight crystalline hydroxides and oxyhydroxides, r²SCAN's were 14% (0.16 eV) off on average, mostly too small, which passes our bar of 25%. LAK's and HSE06's were 12% off. In amorphous InGaZnO₄, ZnGa₂O₄ and ZnAl₂O₄, seven separations of O 1s from a metal's line, less the same in that metal's own oxide, were 92% (0.23 eV) off in r²SCAN, which misses that bar, though the sources themselves scatter by 0.1 to 0.3 eV. The shifts of metal–metal bonds in GaSe and InSe had the right sign and were 33% too small, but are too few for a test. No shift at a vacancy or a hydride was checked."], "members": [{"member": "cell 1, site 151, from a later search, Zn 62 (3 O)", "note": "Its form lies over another that a wider search found at its site. Its form is of a sort that in HSE06 is almost never as stable as charge +1, except in Ga-rich films with no In.", "r²SCAN": -0.47, "LAK": -0.51, "HSE06": -0.53}, {"member": "cell 5, site 133, Zn 69 (3 O)", "note": "Its form lies over another that a wider search found at its site. Its form is of a sort that in HSE06 is almost never as stable as charge +1, except in Ga-rich films with no In.", "r²SCAN": -0.45, "LAK": -0.52, "HSE06": -0.51}], "agreement": {"margin": 0.05, "all methods": {"on_each_member's_sign": {"agree": 2, "disagree": 0}, "on_each_pair's_order": {"agree": 0, "disagree": 0, "too_close_to_tell": 1}}, "LAK against r²SCAN": {"on_each_member's_sign": {"agree": 2, "disagree": 0}, "on_each_pair's_order": {"agree": 0, "disagree": 0, "too_close_to_tell": 1}, "mean_difference": -0.055, "mean_absolute_difference_as_percent_of_the_mean_size": 12.0, "mean_absolute_difference_in_changes_between_members_as_percent_of_their_mean_size": null}, "HSE06 against r²SCAN": {"on_each_member's_sign": {"agree": 2, "disagree": 0}, "on_each_pair's_order": {"agree": 0, "disagree": 0, "too_close_to_tell": 1}, "mean_difference": -0.06, "mean_absolute_difference_as_percent_of_the_mean_size": 13.0, "mean_absolute_difference_in_changes_between_members_as_percent_of_their_mean_size": null}}}, {"quantity": "the Zn 2p shift of the nearest metal to an H on metal at charge −1 (with two electrons trapped on metals), with the hole, in eV", "methods_and_checks": ["Plane-wave PAW DFT in VASP 6.6.1, with the potentials In_d, Ga_d_GW, Zn, O and H, at 450 eV, in a periodic amorphous cell of about 72 metal atoms, made self-consistent at the one k-point (¼, ¼, ¼). Each run begins with a rough one in PBEsol, which in a charged cell gives a BRMIX warning, as it starts from neutral atoms. Every run is a single point at a structure that r²SCAN relaxed in our DFT code, in a cell that a learned potential had quenched. A defect's structure is a minimum from a search about one site. It needn't be the lowest there, nor its charge the stable one. The cell has one defect for about 100 O, and a uniform background cancels any charge. Its O are matched to the perfect film's by the least movement, which also names any vacant site, and a distance from the defect is from the nearest of that site and its H. r²SCAN and LAK are meta-GGAs, and HSE06 is a screened hybrid. A shift is a core electron's binding energy, as XPS sees it, less its element's mean in the perfect cell. An initial-state shift has no hole, and is that of the depth of r²SCAN's 1s level, for the metals too. A shift with the hole comes from the cost in total energy of taking an electron from one atom's O 1s, In 3d, Ga 2p or Zn 2p shell and out of the cell, while the valence electrons relax, without spin, and the atoms and the other core electrons are held. That cost less the 1s level's depth is set against its mean over eight O, or two atoms of that metal, drawn at random from the perfect cell, and the difference is added to the initial-state shift. A defect's cell is aligned with the perfect one on the levels of the half of the atoms that lie furthest from the defect. The atoms described are any hydroxyl's O, the nearest metal to any H on metal and, where electrons are trapped, the nearby metal or pair of metals whose spheres gain most s electrons in r²SCAN. Beside an H, those must also match the metals that hold the electrons in our DFT code. If that leaves no O or no metal, the most changed one is added, which is that within 4 Å whose 1s level the defect moves most, up or down. In, Ga and Zn count as bonded to O within 2.65, 2.35 and 2.5 Å, and to H within 2.45, 2.2 and 2.25, and H to O within 1.3. An initial-state shift can have the wrong sign beside a defect: in our first 450 or so defects, r²SCAN's hole added 0.4 to 1.0 eV at a hydroxyl, and took 0.3 to 1.0 eV from a metal with trapped electrons, 0.2 ± 0.1 from a hydride's metal and 0.1 ± 0.2 from an O beside a vacancy. Beside a charged defect that was alone, with no free carriers, the shifts would be roughly 0.2 eV higher for each positive charge and lower for each negative one, which can be 100% of them, and that isn't added. The few drawn atoms leave the zero of the shifts with a hole unsure by about 0.04 eV, or 8% of a shift of 0.5 eV. In five defects' cells, a cutoff of 600 eV or four k-points moved r²SCAN's shifts by at most 0.01 eV, or 2% of their mean size. Between gases, such shifts were within about 5% of those of PySCF with all electrons, though each metal had only two or three gases. No larger cell was tried, and no second code has repeated a film. Against hydroxyls' measured O 1s shifts in eight crystalline hydroxides and oxyhydroxides, r²SCAN's were 14% (0.16 eV) off on average, mostly too small, which passes our bar of 25%. LAK's and HSE06's were 12% off. In amorphous InGaZnO₄, ZnGa₂O₄ and ZnAl₂O₄, seven separations of O 1s from a metal's line, less the same in that metal's own oxide, were 92% (0.23 eV) off in r²SCAN, which misses that bar, though the sources themselves scatter by 0.1 to 0.3 eV. The shifts of metal–metal bonds in GaSe and InSe had the right sign and were 33% too small, but are too few for a test. No shift at a vacancy or a hydride was checked."], "members": [{"member": "cell 1, site 154, Zn 70 (4 O and 1 H)", "note": "Its form lies over another that a wider search found at its site. Its form is of a sort that in HSE06 is almost never as stable as charge +1, except in Ga-rich films with no In.", "r²SCAN": 0.18, "HSE06": 0.18}, {"member": "cell 1, site 154, from a later search, Zn 70 (3 O and 1 H)", "note": "Its form is of a sort that in HSE06 is almost never as stable as charge +1, except in Ga-rich films with no In.", "r²SCAN": 0.18, "LAK": 0.19, "HSE06": 0.18}, {"note": "Its form lies over another that a wider search found at its site. Its form is of a sort that in HSE06 is almost never as stable as charge +1, except in Ga-rich films with no In.", "r²SCAN": 0.2, "LAK": 0.16, "HSE06": 0.18}, {"member": "cell 7, site 167, Zn 70 (3 O and 1 H)", "note": "Its form is of a sort that in HSE06 is almost never as stable as charge +1, except in Ga-rich films with no In.", "r²SCAN": -0.21, "LAK": -0.26}]}]}